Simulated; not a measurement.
{"subject": "Diffusion of one Mo adatom on two layers of pseudomorphic Ti on Ta(110)", "series": ["Adatoms on two layers of pseudomorphic Ti on Ta(110), in which the adatom changes", "Mo adatoms on Ta(110), with a pseudomorphic cap beneath them, in which the cap changes"], "substrate": "The cell has Ta₄₈Ti₃₂ and one adatom, in 11.37 × 11.37 Å at 109°, and is 24.7 Å high. It was cut from the bcc crystal (a = 3.281 Å in PBEsol), with close-packed rows along x, and its lowest 32 atoms are held. The added element's arrangement is a chosen model, begun on the sites that continue the metal's own stacking, and wasn't compared with others, such as mixed, clustered or misfitted ones. The clean slab was relaxed in each semilocal method, also from one random shake, which found nothing lower by over 0.02 eV. No other reconstruction was tried, whatever the real face does.", "method": {"PBEsol": "Plane-wave PAW in the DFT code, with a cutoff of 420 eV (the middle of a smooth one), 3 × 3 k-points centred on Γ, Gaussian smearing of 0.15 eV extrapolated to zero, and a dipole correction. Spin is collinear, with a free moment. Each site and saddle is converged to 0.03 eV/Å on DFT's own forces, and each saddle's DFT curvature along its path is negative or nearly zero, unless a doubt says otherwise. Forces had an SCF tolerance of 1e-6 eV an atom, which is looser than the default. Each energy had the default, and the program's search for lower electronic states. In a magnetic slab that search keeps the order of the slab's moments.", "r²SCAN+rVV10": "Converged in the same way at its own lattice constant (+0.4%), with a cutoff of 450 eV. Its points began at PBEsol's, and it had no search of its own for other sites or paths.", "RPBE": "Converged in the same way at its own lattice constant (+1.8%), with a cutoff of 420 eV. Its points began at PBEsol's, and it had no search of its own for other sites or paths.", "search": "The learned potential PET-MAD-S v1.6.0 and then PET-OMAD-S v1.0.0, corrected to this case's 97 PBEsol points, proposed the structures. From 8 unlike places it found 1 site and traced 2 paths between sites, and 1 exchange with one surface atom, of which DFT followed the lowest if it came within about 0.6 eV of the hops. Every energy here is DFT's, but which sites a saddle joins, and the stability of each point in other directions, rest on that corrected potential.", "left_out": "The energies have no zero-point or thermal part, and no spin–orbit coupling. The cell is neutral, and the surface has no defects but those named."}, "known_errors": ["No measurement on a strained, capped, alloyed or partly covered metal was compared. Against 87 measured barriers on flat faces, mostly of metals, r²SCAN+rVV10's median error is 26% (0.08 eV), more often too high than too low, which misses our mark of 20%. Between cases that share an adatom or a substrate and differ by over 0.1 eV, it has the right order in 169 of 186 pairs, with a mean error of 47% of the mean difference. The measurements have errors too, and those of different laboratories sometimes differ severalfold. On the 67 that all three have, the median errors are 25% in r²SCAN+rVV10, 26% in PBEsol and 19% in RPBE.", "Against 26 measured adsorption energies of metal atoms, nearly all on metals, r²SCAN+rVV10's median error is 26% (0.53 eV; always guessing the measured median gives 15%), and it binds too strongly in 21. That misses our mark of 10%.", "A harder search from other starts, begun on another potential, was made for 24 random cases of this sort. It changed none of 31 barriers by over 0.03 eV, and 2 more had a value in only one of the searches. Rearranged structures are only met by chance, and it met one over 0.1 eV below the usual search's lowest in 1 of those cases. In one its lowest site was 1.6 eV (20%) higher.", "In 15 random cases on flat metals, two more layers with a finer k-mesh and more vacuum changed barriers by a mean of 0.01 eV (2% of their mean size) and at most 0.03 eV, and adsorption energies by a mean of 0.04 eV (1% or less of their mean size) and at most 0.14 eV. In 1 case the larger cell gave no barrier. In one more the two cells' lowest sites were unlike structures, 2.8 eV apart.", "In 11 random cases on flat metals, a wider cell changed barriers by a mean of 0.01 eV (3% of their mean size) and at most 0.07 eV, and adsorption energies by a mean of 0.04 eV (1% of their mean size) and at most 0.11 eV. In one more the two cells' lowest sites were unlike structures, 1.1 eV apart."], "meanings": "An adsorption energy is from the clean slab and the free atom, and is negative where the atom binds. A barrier for hopping is the highest saddle on the lowest route that was found from the adatom's lowest site to a copy of it, less that site's energy. A structure counts as rearranged, and not as a site, if an atom of the slab has left its place, or if the adatom lies over 2 Å below where it would touch the slab from above (by covalent radii).", "doubts": ["Some of these results are doubtful; see the notes after them."], "energies_eV": {"barrier for hopping, in the easiest direction": {"PBEsol": 0.486, "r²SCAN+rVV10": 0.149, "RPBE": 0.261}, "adsorption energy": {"PBEsol": -5.455, "r²SCAN+rVV10": -4.107, "RPBE": -4.073}, "energy after an exchange, from the adatom's lowest site": {"PBEsol": -0.957}}, "not_found": ["PBEsol has no barrier for exchange with a surface atom, as it didn't converge on a saddle at the top of the path."], "agreement_between_methods": ["The barrier for hopping spans 0.337 eV among these 3 methods, or 113% of their mean size.", "The adsorption energy spans 1.382 eV among these 3 methods, or 30% of their mean size.", "They agree on the sign of each energy that more than one of them gives."], "rates_per_second": {"about": "At 25, 100, 250 and 400 °C, for crossing one copy of that saddle from the site that its barrier counts from, by transition-state theory with no tunnelling or recrossing. Every method takes PBEsol's prefactors, which treat the adatom alone, on a held slab, as a quantum harmonic oscillator. The prefactors haven't been checked against measurements, and an error of 0.1 eV in a barrier changes a rate 49-fold at 25 °C and 5.6-fold at 400 °C.", "hopping, in the easiest direction": {"prefactor": "4.3e12, 4.3e12, 4.2e12, 4.2e12 (from vibrations of 3.4, 3.6 and 4.7 THz at the site, and 2.6 and 5.3 THz across the saddle)", "note": "The barrier is under 3 kT from 400 °C in r²SCAN+rVV10. The motion is then no longer by separate hops, and the rate is only a scale.", "PBEsol": "2.6e4, 1.2e6, 8.8e7, 9.7e8", "r²SCAN+rVV10": "1.3e10, 4.1e10, 1.6e11, 3.2e11", "RPBE": "1.7e8, 1.3e9, 1.3e10, 4.7e10", "fastest_over_slowest": "5.0e5, 3.6e4, 1.8e3, 3.3e2"}}, "routes_in_PBEsol": {"barrier for hopping, in the easiest direction": "Routes of this height span the whole plane. On the corrected potential one of them has 1 move, of 2.8 Å, and advances by (-2.8, 0.0) Å."}, "sites_and_saddles_in_PBEsol": {"lowest site": {"place": "a long bridge (the lattice's own site)", "nearest_neighbours_A": "2 Ti at 2.33, 1 Ti at 2.39, 1 Ti at 2.44", "height_over_the_clean_slab's_outermost_atom_A": 1.25, "most_displaced_atom_of_the_slab": "Ti, by 0.41 Å", "adatom's_Hirshfeld_moment_muB_along_the_top_layer's": 0.0, "change_in_the_work_function_eV": -0.01, "atoms_around_the_adatom_A": "Mo 0.00 0.00 0.00; Ti -1.16 -1.66 -1.15; Ti 1.17 1.66 -1.14; Ti 1.80 -1.26 -0.94; Ti -1.72 1.22 -1.23; Ti 0.23 -0.16 -3.01; Ti -2.57 -0.38 -3.27; Ti -0.50 2.56 -3.27"}, "saddle of the hop": {"energy_over_the_lowest_site_eV": 0.486, "place": "0.2 Å from a short bridge", "nearest_neighbours_A": "1 Ti at 2.22, 1 Ti at 2.33", "height_over_the_clean_slab's_outermost_atom_A": 1.56, "most_displaced_atom_of_the_slab": "Ti, by 0.36 Å", "adatom's_Hirshfeld_moment_muB_along_the_top_layer's": 0.01, "change_in_the_work_function_eV": -0.14, "adatom's_rough_share_of_the_motion_along_the_path": 0.68, "atoms_around_the_adatom_A": "Mo 0.00 0.00 0.00; Ti -0.43 1.24 -1.79; Ti 0.70 -1.52 -1.62; Ti -2.05 -1.23 -1.37; Ti 2.27 1.00 -1.40; Ti -3.25 1.42 -1.35; Ti -0.89 -0.51 -3.78; Ti 3.56 -1.47 -1.56"}, "end of the exchange": {"energy_over_the_lowest_site_eV": -0.957, "nearest_neighbours_A": "1 Ti at 2.19, 1 Ti at 2.54", "height_over_the_clean_slab's_outermost_atom_A": -0.13, "most_displaced_atom_of_the_slab": "Ti, by 2.06 Å, with its neighbours 1 Mo at 2.19 Å", "place": "in the place of the atom that it pushed out", "adatom's_Bader_charge_e": -1.73, "adatom's_Hirshfeld_moment_muB_along_the_top_layer's": 0.0, "change_in_the_work_function_eV": -0.35, "atoms_around_the_adatom_A": "Mo 0.00 0.00 0.00; Ti -0.74 -0.67 1.95; Ti 1.25 1.10 -1.92; Ti -0.62 -1.58 -2.04; Ti 0.85 -2.54 0.21; Ti 2.71 -0.02 0.26; Ti -1.02 2.55 0.21; Ti -2.80 0.04 0.13; Ti -1.63 1.14 -2.04; Ti -1.89 -2.52 0.11; Ti 1.85 2.68 0.15; Ti 2.23 -1.58 -1.87; Ti 0.28 3.73 -1.85; Ta 0.10 -0.07 -4.19"}}, "clean_surface": {"work_function_eV": {"PBEsol": 4.32, "r²SCAN+rVV10": 4.11, "RPBE": 3.97}, "top_layer's_d_band_centre_from_the_Fermi_level_eV": {"PBEsol": {"Ti": 1.23}}, "largest_Hirshfeld_moment_of_an_atom_muB": {"PBEsol": 0.16, "r²SCAN+rVV10": 1.31, "RPBE": 0.81}}, "free_atom": {"moment_muB": {"PBEsol": 6.0, "r²SCAN+rVV10": 6.0, "RPBE": 6.0}}, "notes_on_the_results": {"doubts": ["For the saddle of the hop, the program warned in PBEsol that it couldn't confirm the electronic state as the lowest."]}, "run_times": ["r²SCAN+rVV10 relaxation of a bulk metal in the DFT code (1 atoms): 12 s on 8 vCPUs (AMD EPYC).", "r²SCAN+rVV10 relaxation of a clean slab (80 atoms): 3,222 s on 16 vCPUs (AMD EPYC).", "PBEsol relaxation of a bulk metal in the DFT code (1 atoms): 8 s on 8 vCPUs (AMD EPYC).", "PBEsol relaxation of a clean slab, 2 runs (80 atoms): 653 to 3,130 s each on 16 vCPUs (AMD EPYC, Intel Xeon).", "search for sites and paths on the learned potential PET-MAD-S v1.6.0 (81 atoms): 4,612 s on 8 vCPUs (AMD EPYC).", "PBEsol single points that steer the search in the DFT code, 24 runs (81 atoms): 1,171 to 5,668 s each on 16 vCPUs (AMD EPYC, AMD EPYC 9755, Intel Xeon, Intel Xeon 6975P-C).", "search for sites and paths on the learned potential PET-OMAD-S v1.0.0, corrected to the DFT points so far, 2 runs (81 atoms): 678 to 2,061 s each on 16 vCPUs (AMD EPYC).", "PBEsol points that settle a minimum, and its search for lower states, in the DFT code (81 atoms): 2,391 s on 16 vCPUs (Intel Xeon).", "PBEsol points that settle a minimum, and its search for lower states, in the DFT code (81 atoms): 194 s on one H100.", "PBEsol points that settle a saddle, and its search for lower states, in the DFT code, 5 runs (81 atoms): 82 to 187 s each on one H100.", "PBEsol points that settle a saddle, and its search for lower states, in the DFT code (81 atoms): 2,093 s on 16 vCPUs (Intel Xeon).", "search for sites and paths on the learned potential PET-OMAD-S v1.0.0, corrected to the DFT points so far, 6 runs (81 atoms): 165 to 421 s each on 8 vCPUs (AMD EPYC, Intel Xeon).", "PBEsol single point of a clean slab, with the search for lower states, in the DFT code (80 atoms): 2,446 s on 16 vCPUs (Intel Xeon 6975P-C).", "PBEsol states of a free atom in the DFT code (1 atoms): 10 s on 8 vCPUs (AMD EPYC).", "PBEsol single points for the adatom's vibrations in the DFT code (81 atoms): 521 s on 16 vCPUs (Intel Xeon 6975P-C).", "PBEsol single points for the adatom's vibrations in the DFT code (81 atoms): 67 s on one H100.", "r²SCAN+rVV10 single point of a clean slab, with the search for lower states, in the DFT code (80 atoms): 1,212 s on 16 vCPUs (AMD EPYC).", "r²SCAN+rVV10 states of a free atom in the DFT code (1 atoms): 25 s on 8 vCPUs (AMD EPYC).", "r²SCAN+rVV10 points that settle a minimum, and its search for lower states, in the DFT code (81 atoms): 235 s on one H100.", "r²SCAN+rVV10 points that settle a saddle, and its search for lower states, in the DFT code (81 atoms): 205 s on one H100.", "RPBE relaxation of a bulk metal in the DFT code (1 atoms): 9 s on 8 vCPUs (AMD EPYC).", "RPBE relaxation of a clean slab, 2 runs (80 atoms): 335 to 713 s each on 16 vCPUs (AMD EPYC).", "RPBE single point of a clean slab, with the search for lower states, in the DFT code (80 atoms): 927 s on 16 vCPUs (Intel Xeon).", "RPBE states of a free atom in the DFT code (1 atoms): 9 s on 8 vCPUs (AMD EPYC).", "RPBE points that settle a minimum, and its search for lower states, in the DFT code (81 atoms): 2,962 s on 16 vCPUs (Intel Xeon).", "RPBE points that settle a saddle, and its search for lower states, in the DFT code (81 atoms): 134 s on one H100."]}